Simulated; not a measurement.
{"material": "amorphous Si₇₄Ba₂₆ oxide", "nominal_atomic_percent": {"Ba": 9.49, "O": 63.5, "Si": 27.01}, "how_its_cells_were_made": "The learned potential PET-MAD-S 1.6 cooled 6 melts of about 100 atoms (starting temperature 3900 to 4400 K) at 85 to 96 K/ps, with its pressure corrected to DFT's, to 45% of their starting temperature, and then to 300 K in a few ps. VASP, in r²SCAN+rVV10 without spin, then relaxed each glass's atoms and volume at 0 K. Springs kept the hot anions from pairing. So fast a quench leaves more disorder than a real glass has, and the composition may really crystallise or unmix.", "cell": "Number 5 of 6. One cell's values scatter about the glass's.", "atoms_in_the_cell": {"Ba": 9, "O": 63, "Si": 27}, "structure": {"method": "A learned potential's quench, last relaxed in r²SCAN+rVV10 by our DFT code.", "cubic_cell_side_angstrom": 11.602, "positions_angstrom": {"Ba": [[4.83, 3.17, 5.0], [9.78, 3.88, 5.13], [8.86, 5.33, 0.98], [4.97, 7.87, 1.47], [5.82, 10.34, 5.89], [4.35, 3.75, 0.39], [7.97, 1.84, 10.35], [9.44, 8.09, 3.97], [9.1, 10.86, 7.63]], "O": [[0.53, 0.72, 11.55], [5.6, 1.47, 11.26], [11.44, 0.93, 5.09], [10.29, 6.0, 9.26], [8.33, 2.0, 3.5], [5.94, 5.7, 11.49], [1.23, 7.85, 11.43], [2.04, 0.54, 6.7], [10.12, 7.28, 6.47], [11.41, 9.97, 10.71], [0.63, 7.62, 5.11], [5.17, 8.51, 4.14], [10.53, 10.06, 5.69], [8.26, 5.95, 4.76], [2.07, 8.48, 3.05], [1.91, 10.49, 1.36], [4.96, 11.27, 1.62], [4.56, 9.33, 8.37], [3.33, 3.43, 2.71], [9.06, 3.99, 8.0], [6.96, 4.21, 3.25], [7.86, 6.26, 7.5], [0.88, 7.02, 7.74], [5.52, 5.9, 4.52], [10.55, 5.66, 2.92], [9.65, 11.32, 3.55], [6.84, 3.85, 6.56], [6.43, 11.19, 8.58], [9.13, 8.27, 8.63], [9.49, 3.85, 10.6], [3.18, 6.98, 5.03], [3.81, 0.17, 8.6], [11.38, 8.96, 1.64], [2.18, 4.68, 7.8], [0.61, 3.61, 2.88], [0.59, 2.7, 6.7], [2.11, 2.22, 4.64], [5.87, 2.0, 2.57], [7.93, 8.72, 6.31], [3.15, 0.83, 0.1], [1.66, 1.36, 2.22], [8.03, 6.7, 10.43], [7.82, 3.0, 1.05], [5.8, 7.21, 9.24], [3.35, 6.95, 8.48], [10.19, 0.48, 9.68], [4.83, 10.56, 10.72], [3.2, 6.22, 0.59], [7.98, 0.37, 5.58], [0.64, 5.45, 0.88], [0.03, 5.18, 6.01], [7.14, 6.8, 2.53], [1.62, 5.95, 3.26], [0.53, 10.51, 3.61], [5.15, 7.51, 6.63], [7.05, 11.31, 3.18], [4.73, 0.46, 4.29], [11.56, 3.73, 8.95], [6.74, 4.69, 9.15], [2.19, 2.26, 8.69], [10.14, 7.8, 11.18], [1.65, 5.74, 10.06], [1.17, 11.46, 9.11]], "Si": [[1.87, 7.26, 4.14], [4.71, 7.73, 8.18], [1.8, 0.46, 0.91], [1.97, 2.71, 3.06], [7.29, 2.79, 2.51], [11.57, 11.53, 10.23], [6.56, 6.04, 10.08], [7.55, 4.66, 7.7], [1.74, 6.3, 11.59], [1.09, 9.61, 2.43], [5.0, 10.74, 9.09], [10.1, 4.36, 9.25], [7.02, 5.8, 3.79], [10.94, 11.06, 4.56], [0.41, 5.19, 2.5], [4.79, 7.28, 5.05], [11.46, 8.67, 0.01], [8.26, 0.44, 4.03], [8.67, 7.6, 7.14], [4.7, 0.27, 0.11], [9.43, 7.23, 9.83], [1.98, 6.13, 8.52], [1.17, 1.53, 5.75], [0.03, 6.7, 6.37], [5.56, 0.41, 2.95], [2.31, 0.67, 8.32], [1.21, 3.4, 8.03]]}}, "density": {"method": "The volume that VASP's r²SCAN+rVV10 gave after the learned potential's quench.", "known_error": "It was 4% from the measured density (root mean square) in 45 oxide glasses and dense films.", "g_per_cm3": 3.19}, "thermal_conductivity": {"method": "Calculated by the harmonic theory of Allen and Feldman, in r²SCAN+rVV10 without spin, by our plane-wave PAW DFT code. That relaxed the cell's atoms again at its volume, to 0.003 eV/Å, and found its force constants by perturbation theory, at 500 eV and Γ. They were interpolated to 4×4×4 wavevectors, with the long-ranged forces of the Born charges. A mode's diffusivity sums its couplings to the others by the heat flux, and we gave that sum's delta function a Gaussian's standard deviation of 1.4 meV, which is four spacings of the lower half of the modes. The modes have Bose–Einstein statistics, and the structure is frozen at every temperature. Anharmonicity, the long free paths of sound waves, any electrons' heat and a film's interfaces are left out.", "known_error": "It usually reads low, and it failed its check on films. For about 55 bulk oxide glasses at room temperature, it gave a median 0.8 of the measured value, and 0.65 to 1.1 for eight in ten. About a quarter of those were measured as diffusivities, which we multiplied by our own heat capacities. For 19 oxide and nitride films the median was 0.8 too, but that range was 0.5 to 1.6, and it predicted the changes between one laboratory's films no better than assuming none. In–Zn and In–Ga–Zn oxides read 0.45 to 0.75, and no oxide of Hf or Zr could be checked. Other temperatures are nearly unchecked, and the cold values can be much lower still, as Si₃N₄'s was at 100 K.", "at_300_k_w_per_m_k": 0.675, "along_x_y_and_z_at_300_k_w_per_m_k": [0.589, 0.65, 0.788], "by_temperature_w_per_m_k": {"100 K": 0.353, "150 K": 0.476, "200 K": 0.563, "250 K": 0.627, "300 K": 0.675, "400 K": 0.742, "500 K": 0.785, "600 K": 0.812}}, "dielectric_response": {"method": "Perturbation theory in r²SCAN+rVV10 by our DFT code, on a shifted 2×2×2 mesh, with the ions' part from the harmonic modes at Γ. One soft mode can dominate that part in a cell.", "known_error": "These weren't themselves checked against measurements. In 356 oxide cells both constants were a median 2% above those of a method in VASP, whose static constant erred by about 25% against measured oxides. That one was 1.6 to 1.8 times too high for five of nine films with much La or Zr, and only 0.4 to 0.6 of the four highest measured constants, those of Nb₂O₅, SrTa₂O₆, LaLuO₃ and a bismuth borate.", "electronic_dielectric_constant": 2.44, "static_dielectric_constant": 6.85, "mean_born_charges_e": {"Ba": 2.57, "O": -1.73, "Si": 3.17}}, "run_times": ["r²SCAN+rVV10 relaxation, perturbation theory with a field and Allen–Feldman sums in our DFT code (99 atoms): 414 s on 16 vCPUs (AMD EPYC)."]}